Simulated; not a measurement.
{"formula": "Mn2Te3O8", "space_group": "C2/c", "property": "effective masses", "method": {"name": "r²SCAN+U without spin–orbit coupling or phonons, as the bare bands' conductivity masses, averaged over each edge's carriers at 300 K", "program": "The DFT code and BoltzTraP2 26.3.1"}, "notes": ["A carrier's mass is the harmonic mean over directions.", "The distance to the next band is the least at one k-point, among the states within 0.1 eV of the edge.", "Spin–orbit coupling on its heavy atoms can change the masses markedly.", "The moments are held in their order, which a real crystal may have lost at 300 K. Another order, even of nearly the same energy, can halve or double a heavy mass.", "Values are capped at 50 mₑ. A heavier mass is only rough, and the interpolation's noise can make it far too light.", "These masses can depend strongly on the U, and with the same U two codes differed by a quarter in one of our tests. Real carriers in such a crystal may hop as small polarons, which are left out.", "The remaining notes are on the crystal's structure and ground state.", "In our tests on oxides, the gap in r²SCAN with a U missed measured ones by 0.5 eV on average, and was about as often too wide as too narrow.", "r²SCAN+U can choose the wrong magnetic order, or give one to a crystal that really has none."], "caution": "Some of these results are doubtful; see the notes after them.", "values": {"electron_mass_mₑ": 1.5, "electron_masses_by_direction_mₑ": {"at 8° from [10−1]": 0.69, "at 13° from [101]": 3.2, "along b": 4.0}, "electron_density_of_states_mass_mₑ": 4.2, "effective_density_of_conduction_states_at_300_K_per_cm3": 2.1e+20, "distance_to_the_next_conduction_band_of_its_spin_eV": 0.0, "hole_mass_mₑ": 12, "hole_masses_by_direction_mₑ": {"at 9° from c": 5.7, "at 9° from the normal to the bc plane": 17, "along b": "over 50"}, "hole_density_of_states_mass_mₑ": 9.9, "effective_density_of_valence_states_at_300_K_per_cm3": 7.8e+20, "distance_to_the_next_valence_band_of_its_spin_eV": 0.0}, "structure": {"cell": {"a": 12.933, "b": 5.411, "c": 11.917, "beta": 97.97}, "sites": [["Mn", "8f", 0.2294, 0.1991, 0.3511], ["Te", "4e", 0, 0.8606, 0.25], ["Te", "8f", 0.1378, 0.1878, 0.0573], ["O", "8f", 0.0762, 0.0756, 0.3528], ["O", "8f", 0.1157, 0.113, 0.6416], ["O", "8f", 0.1967, 0.3598, 0.1874], ["O", "8f", 0.239, 0.4848, 0.9722]], "relaxed_in": "r²SCAN+U (U = 1.7 eV on Mn)", "starting_structure": "a calculated one from the Materials Project"}, "ground_state": {"method": "r²SCAN+U", "program": "dft", "energy_above_hull_meV_per_atom": 0, "magnetic_order": "antiferromagnetic"}, "notes_on_the_results": {"notes": ["Holes: 5.69 mₑ at 9° from c, 17.3 at 9° from the normal to the bc plane and 56 along b, with a harmonic mean of 11.9. Their density-of-states mass, with all bands and valleys, is 9.92 mₑ. At the edge's own wavevector, the next band of its spin lies 0.05 eV lower. Among the states within 0.1 eV of the edge, that vertical distance falls to zero.", "The magnetic cell is twice as large as the crystal's primitive cell. That folds the bands, so the next band can be the same one, brought from another wavevector."], "on_the_method": {"known_error": "We have no test on magnets or on bands as narrow as its holes', whose masses depend strongly on the functional and the U, and whose real carriers often hop as small polarons."}}, "run_times": {"this_property": ["r²SCAN+U single point with band energies, 11 runs (52 atoms, 48 k-points, spin-polarised): from 64 s (bands at 1 k-point) to 6.0 min (bands at 133 k-points) on 16 vCPUs (AMD EPYC), summing to 41 min.", "BoltzTraP2, band interpolation and Boltzmann transport (52 atoms, 26 bands, 694 irreducible k-points): 24 s on 4 vCPUs (AMD EPYC).", "Together these used 11 vCPU-hours."]}}